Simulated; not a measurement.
{"material": "amorphous SiO₂/largely crystalline HfO₂ with an oxide layer of 75% Ac and 25% Gd", "family": "dipole layers between amorphous silica and largely crystalline hafnia", "design": {"dopant": "Gd", "codopant": "Ac", "share": 75}, "added_cations_1e14_per_cm2": {"Ac": 5.44, "Gd": 1.81}, "method": "Learned potentials made this structure. NEP89 quenched the two films, and PET-MAD relaxed them, and then, with every mass set to 25 u, melted the middle of the stack at 5000 K, held it at 3200 K for 4.5 ps, cooled it to 1400 K in 9 ps and then to 100 K, and relaxed it. r²SCAN in VASP at 420 eV (PAW, Γ point, dipole correction) then relaxed it for up to 12 steps, towards 0.12 eV/Å. Atoms tagged 0 stayed where the potentials put them, and those tagged 2 moved as one body. A threshold shift is the vacuum step of a blank, which is the same stack with a layer of HfO₂, less this stack's. The learned potential is poor for open 4f shells, so it melted Y in place of Gd, and only the DFT relaxation tells the two apart. There Gd is trivalent, with its 4f electrons held in the core, so their levels are left out of the gap. Our DFT code has no PAW file of Eu, Gd or Yb with 4f in the core, so VASP calculated these cells. The undoped ones are our DFT code's.", "check_against_measurements": "This method missed its check: for six elements, differences between mean shifts were 0.32 V off, where 0.25 was allowed and predicting no change gives 0.44. That supports a large change's direction, and not its size. The other quantities are unchecked. No measured shift was compared for Ac. Measured with Gd alone, in other stacks: about −0.35 V from a cap of unknown dose, though +0.11 V without the gate's silicon overlayer (Caraveo-Frescas et al., Applied Physics Letters, 2012).", "limits": "There is no silicon channel, gate metal or fixed charge, and the layer was put at the interface by hand. The potentials have no explicit long-range electrostatics. PET-MAD's energies favour large dipoles more than r²SCAN's do, so it probably exaggerates differences between layers. The slab's free faces can set its gap. The melt's height is fixed by an assumed volume for each oxide, which the added thickness mostly repeats.", "note": "This is one small glass. Its step scatters from glass to glass by 0.6 to 1.2 V, depending on the layer, so only the mean of many is a prediction. A state's shares are of its weight inside VASP's PAW spheres, and another division would give other shares.", "zero_of_the_shifts": "The blank only adds HfO₂ to HfO₂, which should shift nothing, yet its vacuum step lies 0.26 ± 0.05 V from that of the stack with no layer, for an unknown cause. So the zero of these shifts is unsure by about that much, and those from the blank were mostly more negative than the measured ones.", "threshold_shift_of_all_cells_V": {"mean": -0.62, "standard_error": 0.065, "cells": 128, "mean_from_the_stack_with_no_layer": -0.355}, "r2SCAN": {"vacuum_step_hafnia_less_silica_eV": -0.986, "slab_gap_eV": 4.005, "highest_filled_state_shares": {"O": 0.96, "Si": 0.0, "Hf": 0.02, "Ac": 0.02, "Gd": 0.0}, "lowest_empty_state_shares": {"O": 0.14, "Si": 0.0, "Hf": 0.86, "Ac": 0.0, "Gd": 0.0}, "threshold_shift_V": -0.91, "largest_force_left_eV_per_angstrom": 0.153, "dopants": {"Ac": {"effective_coordination_number": 5.48, "oxygen_bond_angstrom": 2.54, "share_of_its_oxygens_on_Si": 0.75, "share_of_its_oxygens_on_Hf": 0.21}, "Gd": {"effective_coordination_number": 4.21, "oxygen_bond_angstrom": 2.209, "share_of_its_oxygens_on_Si": 0.56, "share_of_its_oxygens_on_Hf": 0.22}}, "Si_O_Si_bridges": 38, "oxygens_on_one_Si": 21, "O_O_bonds": 0}, "structure_from_the_learned_potentials": {"cell_angstrom": [10.5, 10.5, 30.0], "elements": "O O O O Si Si O Si Si Si Si O O Si O O O O Si O O O Si O O O Si Si O Si Si Si Si O O O O Si O O O Si O Si O O O O Si O O O O O O Si Si O Si O O O O O Si O O O O Si O O Hf O O O O O O O O O O O O O O Hf O Hf O Hf O O Hf O O O O O Hf Hf O Hf O O O O O Hf O Hf Hf Hf O Hf O Hf O Hf O O O O O O Hf Hf Hf O Hf O O O Hf Hf Hf O O O O Hf Hf O O O O Ac O Ac O Ac O Ac O O Gd Ac O Ac O O O Gd", "tags": "11100110101111110100100100100100010101110111101110000011010011101010010111211112112221122211221212112121222222211222121212121112221211212112111211111111111111111111", "positions_angstrom": [[1.565, 3.51, 11.018], [9.016, 6.965, 14.51], [0.789, 3.632, 13.619], [1.158, 9.436, 7.422], [10.282, 9.322, 8.229], [5.494, 6.675, 12.769], [2.567, 1.915, 12.716], [3.871, 9.848, 6.737], [1.169, 2.671, 12.386], [7.702, 5.45, 6.688], [4.162, 0.072, 9.573], [5.14, 7.572, 11.34], [8.821, 5.192, 12.561], [7.694, 6.764, 15.633], [5.499, 9.77, 9.985], [5.062, 1.557, 12.153], [6.388, 6.367, 6.489], [1.499, 6.137, 11.101], [8.786, 3.986, 9.081], [4.925, 8.612, 6.567], [10.236, 4.578, 9.51], [4.45, 1.598, 9.058], [5.206, 7.167, 7.25], [0.518, 9.638, 13.319], [5.641, 7.363, 8.815], [8.546, 9.056, 5.649], [3.692, 0.775, 12.338], [4.771, 2.083, 7.545], [7.656, 3.997, 5.954], [1.214, 4.922, 10.115], [1.164, 9.407, 5.811], [3.706, 4.853, 8.145], [9.131, 0.048, 6.052], [4.77, 4.725, 9.333], [3.899, 6.18, 7.209], [7.956, 3.706, 10.46], [9.299, 10.493, 7.681], [7.601, 4.266, 11.957], [3.801, 10.048, 13.333], [4.969, 7.783, 13.916], [9.624, 7.906, 7.768], [9.023, 8.785, 10.89], [7.104, 8.272, 15.735], [9.845, 0.153, 12.957], [3.169, 0.13, 10.866], [0.422, 7.996, 5.403], [8.826, 0.637, 14.125], [8.771, 10.07, 11.84], [6.003, 8.219, 10.109], [3.931, 3.467, 7.313], [6.352, 2.299, 7.413], [4.395, 0.877, 6.502], [0.125, 0.099, 5.345], [2.744, 9.601, 5.552], [10.203, 0.038, 16.571], [10.436, 1.128, 17.66], [9.46, 7.758, 6.132], [9.551, 7.592, 11.875], [7.792, 2.586, 6.759], [8.871, 6.288, 5.912], [4.047, 5.715, 12.891], [6.271, 5.216, 11.955], [7.625, 8.33, 10.225], [8.246, 1.367, 5.77], [4.684, 0.979, 17.439], [8.867, 2.793, 7.97], [7.424, 3.046, 12.963], [2.251, 5.004, 8.844], [7.91, 5.144, 8.294], [8.628, 6.771, 12.936], [3.472, 9.816, 8.325], [10.231, 9.212, 9.856], [2.182, 9.356, 19.024], [8.503, 7.73, 19.063], [1.585, 9.518, 24.652], [8.512, 6.139, 16.94], [8.559, 5.945, 20.967], [3.408, 4.488, 18.983], [3.51, 7.668, 19.044], [6.827, 6.02, 24.655], [0.866, 7.671, 18.848], [4.993, 0.098, 16.113], [1.899, 7.768, 22.835], [9.642, 9.523, 24.602], [9.639, 6.027, 24.61], [1.226, 0.771, 18.697], [3.642, 2.254, 17.409], [5.68, 0.77, 24.224], [4.43, 4.277, 22.642], [8.272, 6.023, 23.133], [3.291, 9.546, 20.954], [4.782, 7.815, 20.631], [4.429, 0.77, 22.637], [7.155, 4.272, 22.839], [10.0, 4.348, 20.601], [7.154, 0.771, 22.839], [5.881, 9.454, 20.521], [4.385, 6.03, 24.6], [8.726, 4.271, 18.935], [4.031, 0.1, 18.7], [5.683, 4.272, 24.227], [4.784, 0.574, 20.595], [7.153, 7.772, 22.842], [4.766, 4.24, 20.478], [1.902, 0.77, 22.835], [9.682, 0.772, 22.649], [9.641, 2.521, 24.604], [6.828, 9.522, 24.655], [1.9, 4.274, 22.829], [3.017, 9.519, 23.119], [4.386, 9.523, 24.592], [10.032, 0.714, 20.613], [2.075, 6.114, 19.477], [0.437, 0.77, 24.23], [9.681, 4.274, 22.65], [5.679, 7.771, 24.228], [0.618, 6.071, 20.859], [0.438, 4.27, 24.231], [6.686, 5.674, 15.018], [0.435, 7.769, 24.233], [0.656, 9.546, 20.471], [1.584, 6.016, 24.653], [8.73, 9.64, 21.044], [1.584, 2.524, 24.646], [3.362, 5.985, 21.049], [3.35, 2.471, 20.652], [2.115, 2.802, 18.946], [3.02, 6.021, 23.122], [8.27, 9.522, 23.131], [4.387, 2.522, 24.591], [7.408, 2.505, 19.29], [6.828, 2.521, 24.651], [5.871, 6.142, 20.468], [2.302, 9.022, 17.044], [8.272, 2.521, 23.13], [9.823, 7.882, 20.492], [3.019, 2.523, 23.117], [6.234, 4.132, 18.973], [8.584, 2.514, 20.99], [9.682, 7.768, 22.649], [0.637, 2.589, 20.469], [9.886, 4.481, 17.143], [7.409, 6.107, 19.016], [4.429, 7.77, 22.639], [0.606, 5.541, 16.068], [5.911, 2.305, 20.649], [5.933, 6.444, 17.687], [5.546, 4.241, 16.572], [8.557, 3.437, 16.123], [4.361, 3.792, 11.33], [3.692, 5.474, 16.026], [4.337, 7.789, 16.361], [6.142, 1.56, 17.981], [0.29, 8.31, 15.99], [0.467, 2.627, 17.266], [1.971, 7.401, 14.465], [9.125, 2.82, 14.206], [2.444, 8.115, 12.35], [10.425, 1.613, 12.315], [6.302, 9.915, 14.121], [7.125, 7.356, 12.837], [9.158, 1.249, 18.746], [0.867, 4.554, 18.823], [2.154, 5.282, 14.603]]}, "structure_after_r2SCAN": {"cell_angstrom": [10.5, 10.5, 30.0], "elements": "O O O O Si Si O Si Si Si Si O O Si O O O O Si O O O Si O O O Si Si O Si Si Si Si O O O O Si O O O Si O Si O O O O Si O O O O O O Si Si O Si O O O O O Si O O O O Si O O Hf O O O O O O O O O O O O O O Hf O Hf O Hf O O Hf O O O O O Hf Hf O Hf O O O O O Hf O Hf Hf Hf O Hf O Hf O Hf O O O O O O Hf Hf Hf O Hf O O O Hf Hf Hf O O O O Hf Hf O O O O Ac O Ac O Ac O Ac O O Gd Ac O Ac O O O Gd", "tags": "11100110101111110100100100100100010101110111101110000011010011101010010111211112112221122211221212112121222222211222121212121112221211212112111211111111111111111111", "positions_angstrom": [[1.687, 3.401, 10.93], [9.378, 6.892, 14.394], [1.028, 3.575, 13.564], [1.158, 9.436, 7.422], [10.282, 9.322, 8.229], [5.7, 6.681, 12.678], [2.813, 1.896, 12.636], [3.871, 9.848, 6.737], [1.377, 2.602, 12.331], [7.702, 5.45, 6.688], [4.23, 0.052, 9.548], [5.34, 7.686, 11.329], [9.033, 5.144, 12.446], [8.114, 6.697, 15.575], [5.64, 9.813, 9.815], [5.28, 1.404, 12.118], [6.388, 6.367, 6.489], [1.537, 6.017, 11.148], [8.786, 3.986, 9.081], [4.925, 8.612, 6.567], [10.253, 4.521, 9.53], [4.45, 1.598, 9.058], [5.206, 7.167, 7.25], [0.649, 9.562, 13.265], [5.641, 7.363, 8.815], [8.546, 9.056, 5.649], [3.887, 0.668, 12.354], [4.771, 2.083, 7.545], [7.656, 3.997, 5.954], [1.252, 4.836, 10.128], [1.164, 9.407, 5.811], [3.706, 4.853, 8.145], [9.131, 0.048, 6.052], [4.8, 4.735, 9.304], [3.899, 6.18, 7.209], [7.962, 3.653, 10.446], [9.299, 10.493, 7.681], [7.745, 4.26, 11.954], [3.951, 9.959, 13.361], [5.281, 7.704, 13.904], [9.624, 7.906, 7.768], [9.132, 8.775, 10.865], [7.52, 8.204, 15.646], [10.012, 0.12, 12.937], [3.314, 0.012, 10.887], [0.422, 7.996, 5.403], [9.013, 0.664, 14.091], [8.867, 10.022, 11.872], [6.131, 8.268, 10.035], [3.931, 3.467, 7.313], [6.352, 2.299, 7.413], [4.395, 0.877, 6.502], [0.125, 0.099, 5.345], [2.744, 9.601, 5.552], [10.738, 0.117, 16.397], [11.013, 1.153, 17.526], [9.46, 7.758, 6.132], [9.742, 7.557, 11.744], [7.792, 2.586, 6.759], [8.871, 6.288, 5.912], [4.236, 5.736, 12.761], [6.445, 5.24, 11.914], [7.751, 8.364, 10.134], [8.246, 1.367, 5.77], [5.223, 0.924, 17.408], [8.867, 2.793, 7.97], [7.557, 3.077, 13.0], [2.251, 5.004, 8.844], [7.91, 5.144, 8.294], [8.882, 6.726, 12.854], [3.472, 9.816, 8.325], [10.318, 9.259, 9.84], [2.764, 9.338, 18.911], [9.126, 7.711, 18.964], [2.333, 9.518, 24.51], [8.983, 6.082, 16.864], [9.263, 5.955, 20.859], [4.047, 4.465, 18.885], [4.095, 7.674, 18.941], [7.575, 6.019, 24.512], [1.458, 7.626, 18.794], [5.574, 0.158, 16.044], [2.647, 7.767, 22.693], [10.391, 9.522, 24.46], [10.387, 6.027, 24.467], [1.76, 0.755, 18.607], [4.208, 2.222, 17.354], [6.428, 0.77, 24.081], [5.178, 4.277, 22.5], [9.02, 6.023, 22.99], [4.0, 9.543, 20.864], [5.428, 7.843, 20.475], [5.178, 0.77, 22.494], [7.903, 4.272, 22.697], [10.678, 4.357, 20.479], [7.902, 0.771, 22.696], [6.526, 9.466, 20.313], [5.134, 6.03, 24.458], [9.347, 4.28, 18.89], [4.516, 0.023, 18.602], [6.432, 4.271, 24.084], [5.468, 0.613, 20.402], [7.902, 7.772, 22.699], [5.433, 4.257, 20.372], [2.651, 0.77, 22.692], [10.43, 0.771, 22.506], [10.389, 2.521, 24.461], [7.576, 9.522, 24.512], [2.648, 4.274, 22.687], [3.766, 9.519, 22.976], [5.134, 9.522, 24.449], [10.707, 0.701, 20.458], [2.717, 6.101, 19.372], [1.185, 0.769, 24.087], [10.429, 4.274, 22.507], [6.427, 7.771, 24.085], [1.314, 6.037, 20.78], [1.186, 4.27, 24.088], [7.134, 5.561, 14.995], [1.183, 7.768, 24.091], [1.316, 9.534, 20.388], [2.332, 6.016, 24.511], [9.414, 9.64, 20.91], [2.332, 2.523, 24.504], [4.044, 5.984, 20.919], [4.037, 2.444, 20.512], [2.722, 2.805, 18.84], [3.768, 6.021, 22.979], [9.018, 9.521, 22.988], [5.135, 2.522, 24.448], [8.033, 2.501, 19.246], [7.576, 2.521, 24.508], [6.528, 6.153, 20.376], [2.766, 9.036, 16.971], [9.02, 2.521, 22.987], [10.479, 7.859, 20.358], [3.767, 2.523, 22.974], [6.875, 4.109, 18.886], [9.274, 2.512, 20.878], [10.43, 7.768, 22.506], [1.309, 2.591, 20.364], [10.406, 4.425, 17.095], [8.019, 6.103, 18.898], [5.177, 7.77, 22.496], [1.017, 5.536, 16.012], [6.607, 2.364, 20.675], [6.464, 6.456, 17.67], [5.892, 4.256, 16.592], [9.039, 3.31, 16.221], [4.569, 3.701, 11.299], [4.065, 5.514, 15.996], [4.864, 7.836, 16.312], [6.598, 1.385, 18.245], [0.684, 8.282, 15.926], [1.085, 2.651, 17.187], [2.228, 7.361, 14.344], [9.373, 2.853, 14.174], [2.557, 8.064, 12.213], [10.643, 1.53, 12.259], [6.639, 9.859, 13.906], [7.383, 7.322, 12.752], [9.752, 1.267, 18.642], [1.492, 4.559, 18.72], [2.55, 5.274, 14.497]]}, "run_times": ["melt and quench of 2 cells with the learned potential PET-MAD, 64 runs (164 atoms): 2,941 to 5,178 s each on 4 vCPUs (AMD EPYC, Intel Xeon).", "r²SCAN relaxation in VASP, 128 runs (164 atoms): 1,108 to 4,688 s each on 16 vCPUs (AMD EPYC, Intel Xeon).", "HSE06 single point in VASP, 4 runs (164 atoms): 1,620 to 2,258 s each on 16 vCPUs (AMD EPYC, Intel Xeon)."]}